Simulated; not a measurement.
{"material": "amorphous SiO₂/largely crystalline HfO₂ with an oxide layer of 50% Ge and 50% Y", "family": "dipole layers between amorphous silica and largely crystalline hafnia", "design": {"dopant": "Y", "codopant": "Ge", "share": 50}, "added_cations_1e14_per_cm2": {"Ge": 3.63, "Y": 3.63}, "method": "Learned potentials made this structure. NEP89 quenched the two films, and PET-MAD relaxed them, and then, with every mass set to 25 u, melted the middle of the stack at 5000 K, held it at 3200 K for 4.5 ps, cooled it to 1400 K in 9 ps and then to 100 K, and relaxed it. r²SCAN at 500 eV (PAW, Γ point, dipole correction) then relaxed it for up to 12 steps, towards 0.12 eV/Å. Atoms tagged 0 stayed where the potentials put them, and those tagged 2 moved as one body. The undoped stacks' and crystalline oxides' values were calculated beforehand in the DFT code, with the same PAW files. A threshold shift is the vacuum step of a blank, which is the same stack with a layer of HfO₂, less this stack's.", "check_against_measurements": "This method missed its check: for six elements, differences between mean shifts were 0.32 V off, where 0.25 was allowed and predicting no change gives 0.44. That supports a large change's direction, and not its size. The other quantities are unchecked. No measured shift was compared for Ge. Measured with Y alone, in other stacks: −0.14 V for 0.1 nm of its oxide, and −0.22 V for 0.7 nm (Zheng et al., IEEE Transactions on Electron Devices, 2022).", "limits": "There is no silicon channel, gate metal or fixed charge, and the layer was put at the interface by hand. The potentials have no explicit long-range electrostatics. PET-MAD's energies favour large dipoles more than r²SCAN's do, so it probably exaggerates differences between layers. The slab's free faces can set its gap. The melt's height is fixed by an assumed volume for each oxide, which the added thickness mostly repeats.", "note": "This is one small glass. Its step scatters from glass to glass by 0.6 to 1.2 V, depending on the layer, so only the mean of many is a prediction. A state's shares are as the DFT code divides it among the atoms, and another division would give other shares.", "zero_of_the_shifts": "The blank only adds HfO₂ to HfO₂, which should shift nothing, yet its vacuum step lies 0.26 ± 0.05 V from that of the stack with no layer, for an unknown cause. So the zero of these shifts is unsure by about that much, and those from the blank were mostly more negative than the measured ones. This layer's mean shift is negative from the blank and positive from the stack with no layer, so the calculation doesn't show which way it moves a threshold.", "threshold_shift_of_all_cells_V": {"mean": -0.162, "standard_error": 0.073, "cells": 127, "mean_from_the_stack_with_no_layer": 0.098}, "r2SCAN": {"vacuum_step_hafnia_less_silica_eV": -1.808, "slab_gap_eV": 3.919, "highest_filled_state_shares": {"O": 0.96, "Si": 0.03, "Hf": 0.0, "Ge": 0.0, "Y": 0.0}, "lowest_empty_state_shares": {"O": 0.54, "Si": 0.0, "Hf": 0.16, "Ge": 0.28, "Y": 0.02}, "threshold_shift_V": 0.017, "largest_force_left_eV_per_angstrom": 0.301, "dopants": {"Ge": {"effective_coordination_number": 3.97, "oxygen_bond_angstrom": 1.751, "share_of_its_oxygens_on_Si": 0.36, "share_of_its_oxygens_on_Hf": 0.43}, "Y": {"effective_coordination_number": 5.18, "oxygen_bond_angstrom": 2.247, "share_of_its_oxygens_on_Si": 0.12, "share_of_its_oxygens_on_Hf": 0.75}}, "Si_O_Si_bridges": 45, "oxygens_on_one_Si": 7, "O_O_bonds": 0}, "structure_from_the_learned_potentials": {"cell_angstrom": [10.5, 10.5, 29.0], "elements": "O O Si O Si O Si O O O O Si O Si O O Si O O O O O O Si O O O O Si O O O Si Si Si O O Si O O Si O Si O O Si Si O O Si O Si Si O Si Si O O O O O O O O O O O Si O O Si Si Hf O O Hf O Hf Hf O O O O O O Hf O Hf O O O O O Hf Hf O Hf Hf O O Hf Hf O O Hf Hf Hf O O Hf O Hf O O O O O O Hf Hf O O O Hf O Hf O O O O O O O O O O O O Hf O O O Hf Hf O O O Ge Ge Y Y O O Ge O O O O Y O O O Ge O O Y", "tags": "1110001100010010101011111100111101111010010011000101000010111001101101012222221122122222112122221221112112112121112222121212112111211111211211211111111111111111111111", "positions_angstrom": [[7.45, 3.238, 10.446], [3.053, 5.711, 9.905], [10.318, 4.765, 12.124], [10.055, 2.446, 8.953], [4.059, 4.326, 6.003], [10.076, 6.903, 7.794], [2.018, 6.575, 10.868], [9.012, 3.821, 12.709], [9.13, 8.247, 5.916], [6.52, 6.773, 7.758], [8.006, 0.011, 5.848], [5.215, 9.783, 10.532], [5.602, 4.932, 5.937], [1.937, 6.441, 5.695], [1.229, 7.46, 9.746], [5.473, 0.71, 6.585], [6.119, 5.822, 11.82], [7.048, 4.171, 7.99], [7.253, 6.976, 11.969], [9.766, 10.467, 7.701], [9.152, 0.343, 10.177], [5.576, 8.338, 9.856], [5.002, 0.484, 9.483], [3.859, 1.726, 9.345], [4.956, 2.999, 9.34], [9.422, 5.877, 11.267], [3.003, 5.303, 5.157], [2.064, 6.485, 7.32], [9.981, 10.104, 11.396], [7.366, 1.897, 12.679], [0.87, 4.759, 8.754], [6.496, 4.431, 12.601], [3.913, 1.186, 6.429], [8.617, 7.266, 11.121], [6.319, 3.904, 9.467], [6.41, 10.103, 11.609], [2.576, 7.67, 11.924], [9.46, 9.825, 6.211], [5.952, 5.326, 10.251], [7.665, 1.368, 8.042], [1.809, 9.397, 5.952], [8.132, 7.602, 9.607], [6.841, 5.403, 6.934], [6.835, 9.361, 7.961], [9.476, 8.548, 11.579], [0.692, 3.356, 9.61], [6.793, 7.977, 8.816], [0.389, 10.054, 5.427], [3.007, 0.001, 5.72], [6.526, 0.534, 12.93], [3.948, 2.685, 5.711], [2.541, 4.71, 8.727], [1.074, 7.456, 8.155], [0.328, 6.162, 5.39], [9.141, 1.09, 8.717], [9.542, 6.713, 6.268], [2.375, 0.389, 13.156], [3.537, 4.511, 7.484], [3.828, 9.641, 11.363], [5.034, 1.089, 13.31], [1.266, 5.604, 11.887], [3.166, 1.264, 7.875], [1.465, 8.93, 7.515], [2.981, 1.41, 10.705], [4.851, 6.432, 12.589], [2.218, 7.992, 5.19], [1.082, 10.114, 10.996], [7.612, 3.357, 12.069], [8.254, 5.712, 6.155], [2.362, 3.141, 9.316], [6.946, 0.243, 7.091], [2.516, 0.114, 11.534], [9.842, 8.716, 23.406], [2.838, 2.218, 21.837], [8.087, 4.622, 23.832], [8.09, 0.808, 22.317], [9.836, 2.221, 21.834], [4.589, 0.808, 22.32], [9.634, 3.917, 15.662], [8.007, 1.097, 20.136], [2.838, 7.466, 21.821], [1.09, 9.86, 23.838], [4.593, 6.282, 20.118], [8.093, 9.865, 23.838], [9.84, 4.939, 22.018], [6.34, 8.717, 23.41], [6.338, 10.193, 22.028], [1.091, 6.054, 22.3], [8.079, 2.675, 15.483], [9.813, 3.818, 17.874], [4.586, 9.864, 23.843], [9.852, 6.414, 18.249], [9.845, 7.467, 21.818], [2.84, 3.472, 23.419], [6.339, 3.475, 23.414], [8.088, 2.179, 23.79], [4.57, 4.928, 18.145], [9.838, 3.473, 23.416], [9.841, 10.193, 22.022], [0.352, 7.564, 15.046], [2.716, 2.528, 19.687], [8.046, 5.146, 18.325], [4.591, 2.177, 23.794], [4.591, 3.532, 19.679], [6.345, 7.626, 19.704], [1.09, 0.807, 22.316], [9.788, 2.464, 19.675], [1.128, 6.341, 20.132], [1.09, 7.418, 23.776], [9.961, 7.779, 19.738], [1.09, 4.616, 23.834], [1.075, 5.148, 18.409], [8.476, 5.551, 16.305], [1.078, 5.0, 16.236], [6.34, 4.94, 22.012], [8.092, 7.424, 23.772], [6.335, 2.219, 21.834], [2.842, 4.937, 22.02], [2.891, 7.624, 19.74], [8.09, 6.057, 22.298], [8.048, 6.338, 20.12], [4.591, 4.621, 23.834], [8.121, 3.644, 19.835], [2.839, 8.715, 23.408], [2.345, 1.398, 18.035], [8.014, 10.41, 18.248], [1.085, 2.174, 23.791], [4.431, 3.859, 16.368], [9.803, 0.302, 12.814], [6.284, 6.378, 18.125], [6.342, 7.47, 21.82], [6.455, 3.86, 17.962], [8.182, 8.791, 19.5], [2.668, 3.89, 18.139], [1.104, 1.112, 20.234], [0.969, 3.653, 19.888], [4.593, 7.423, 23.772], [8.511, 9.802, 16.437], [6.424, 2.51, 19.611], [2.84, 10.191, 22.025], [1.184, 8.891, 20.116], [4.55, 1.018, 19.968], [4.59, 6.056, 22.299], [1.141, 10.318, 18.642], [3.836, 1.05, 15.612], [2.85, 6.37, 18.15], [4.605, 8.759, 20.291], [1.2, 6.093, 14.79], [3.813, 0.118, 14.121], [2.419, 2.682, 16.227], [9.294, 7.724, 16.404], [7.146, 10.442, 14.27], [0.331, 3.495, 11.152], [3.62, 7.423, 13.283], [6.555, 1.33, 17.926], [0.111, 4.963, 13.906], [0.344, 2.314, 15.492], [6.05, 9.343, 18.342], [5.977, 2.364, 16.023], [9.854, 0.959, 18.315], [3.063, 9.373, 18.38], [10.431, 8.859, 17.97], [4.584, 10.008, 19.044], [2.885, 6.298, 14.439], [4.071, 8.857, 14.209], [9.111, 0.779, 14.71]]}, "structure_after_r2SCAN": {"cell_angstrom": [10.5, 10.5, 29.0], "elements": "O O Si O Si O Si O O O O Si O Si O O Si O O O O O O Si O O O O Si O O O Si Si Si O O Si O O Si O Si O O Si Si O O Si O Si Si O Si Si O O O O O O O O O O O Si O O Si Si Hf O O Hf O Hf Hf O O O O O O Hf O Hf O O O O O Hf Hf O Hf Hf O O Hf Hf O O Hf Hf Hf O O Hf O Hf O O O O O O Hf Hf O O O Hf O Hf O O O O O O O O O O O O Hf O O O Hf Hf O O O Ge Ge Y Y O O Ge O O O O Y O O O Ge O O Y", "tags": "1110001100010010101011111100111101111010010011000101000010111001101101012222221122122222112122221221112112112121112222121212112111211111211211211111111111111111111111", "positions_angstrom": [[7.561, 3.281, 10.386], [3.114, 5.764, 9.834], [10.34, 4.681, 12.004], [10.055, 2.446, 8.953], [4.059, 4.326, 6.003], [10.076, 6.903, 7.794], [2.038, 6.56, 10.798], [9.017, 3.631, 12.791], [9.13, 8.247, 5.916], [6.52, 6.773, 7.758], [8.006, 0.011, 5.848], [5.128, 9.687, 10.484], [5.602, 4.932, 5.937], [1.937, 6.441, 5.695], [1.24, 7.492, 9.739], [5.473, 0.71, 6.585], [6.131, 5.736, 11.784], [7.048, 4.171, 7.99], [7.225, 6.928, 11.985], [9.766, 10.467, 7.701], [9.065, 0.296, 10.153], [5.525, 8.268, 9.797], [4.981, 0.456, 9.511], [3.841, 1.703, 9.359], [4.989, 2.946, 9.372], [9.314, 5.725, 11.246], [3.003, 5.303, 5.157], [2.064, 6.485, 7.32], [9.862, 10.014, 11.361], [7.164, 1.805, 12.416], [0.888, 4.736, 8.77], [6.563, 4.377, 12.575], [3.913, 1.186, 6.429], [8.582, 7.166, 11.103], [6.346, 3.865, 9.448], [6.296, 9.906, 11.622], [2.492, 7.549, 11.995], [9.46, 9.825, 6.211], [5.966, 5.277, 10.223], [7.665, 1.368, 8.042], [1.809, 9.397, 5.952], [8.112, 7.555, 9.609], [6.841, 5.403, 6.934], [6.835, 9.361, 7.961], [9.479, 8.417, 11.552], [0.725, 3.317, 9.599], [6.793, 7.977, 8.816], [0.389, 10.054, 5.427], [3.007, 0.001, 5.72], [6.331, 0.506, 12.806], [3.948, 2.685, 5.711], [2.56, 4.712, 8.726], [1.074, 7.456, 8.155], [0.328, 6.162, 5.39], [9.141, 1.09, 8.717], [9.542, 6.713, 6.268], [2.269, 0.12, 13.089], [3.537, 4.511, 7.484], [3.685, 9.493, 11.202], [4.783, 0.984, 13.032], [1.252, 5.472, 11.619], [3.166, 1.264, 7.875], [1.465, 8.93, 7.515], [2.895, 1.32, 10.671], [4.798, 6.241, 12.492], [2.218, 7.992, 5.19], [0.947, 10.073, 10.942], [7.613, 3.271, 12.013], [8.254, 5.712, 6.155], [2.41, 3.146, 9.356], [6.946, 0.243, 7.091], [2.41, -0.005, 11.445], [9.632, 7.993, 22.971], [2.628, 1.496, 21.403], [7.877, 3.9, 23.398], [7.881, 0.085, 21.883], [9.626, 1.498, 21.4], [4.379, 0.085, 21.886], [9.504, 3.563, 14.981], [7.862, 0.401, 19.722], [2.628, 6.743, 21.386], [0.88, 9.137, 23.403], [4.388, 5.581, 19.692], [7.883, 9.142, 23.404], [9.63, 4.216, 21.584], [6.131, 7.994, 22.975], [6.129, 9.47, 21.594], [0.882, 5.331, 21.866], [7.993, 2.317, 15.206], [9.651, 3.282, 17.588], [4.377, 9.141, 23.409], [9.681, 5.862, 17.821], [9.635, 6.744, 21.384], [2.63, 2.749, 22.984], [6.129, 2.752, 22.979], [7.878, 1.456, 23.355], [4.389, 4.319, 17.76], [9.628, 2.75, 22.982], [9.631, 9.47, 21.588], [0.427, 7.28, 15.11], [2.533, 1.851, 19.257], [7.887, 4.477, 17.899], [4.381, 1.454, 23.36], [4.408, 2.825, 19.247], [6.127, 6.951, 19.277], [0.88, 0.084, 21.882], [9.593, 1.831, 19.227], [0.908, 5.667, 19.742], [0.88, 6.695, 23.342], [9.7, 7.134, 19.35], [0.88, 3.894, 23.4], [0.844, 4.481, 18.072], [8.343, 5.014, 15.882], [0.951, 4.492, 15.927], [6.13, 4.217, 21.578], [7.883, 6.701, 23.337], [6.125, 1.496, 21.399], [2.632, 4.214, 21.586], [2.668, 6.971, 19.309], [7.881, 5.334, 21.864], [7.857, 5.631, 19.682], [4.381, 3.898, 23.4], [7.915, 2.966, 19.439], [2.63, 7.992, 22.974], [2.061, 0.798, 17.586], [7.859, 9.694, 17.904], [0.876, 1.451, 23.356], [4.244, 3.376, 15.97], [9.554, 0.143, 12.788], [6.11, 5.747, 17.685], [6.132, 6.747, 21.385], [6.269, 3.235, 17.58], [7.884, 8.125, 19.254], [2.482, 3.28, 17.787], [0.872, 0.389, 19.791], [0.798, 2.951, 19.54], [4.384, 6.7, 23.337], [8.187, 9.148, 16.003], [6.24, 1.831, 19.191], [2.63, 9.468, 21.59], [0.974, 8.194, 19.604], [4.339, 0.314, 19.518], [4.38, 5.333, 21.865], [0.903, 9.695, 18.193], [3.823, 0.626, 15.474], [2.642, 5.76, 17.735], [4.384, 8.077, 19.83], [1.258, 5.825, 14.769], [3.776, -0.163, 13.937], [2.277, 2.201, 15.84], [9.04, 7.148, 16.009], [6.781, 10.606, 14.286], [0.285, 3.344, 11.142], [3.608, 7.199, 13.258], [6.471, 0.693, 17.525], [0.164, 4.914, 13.663], [0.198, 1.948, 15.096], [5.86, 8.683, 17.905], [5.884, 1.853, 15.678], [9.635, 0.428, 17.754], [2.828, 8.748, 17.93], [9.882, 8.415, 17.713], [4.375, 9.326, 18.568], [2.931, 6.054, 14.416], [4.174, 8.63, 14.081], [8.985, 0.382, 14.767]]}, "run_times": ["melt and quench of 2 cells with the learned potential PET-MAD, 64 runs (166 atoms): 2,985 to 5,822 s each on 4 vCPUs (AMD EPYC, Intel Xeon).", "r²SCAN relaxation, 128 runs (166 atoms): 103 to 894 s each on 16 vCPUs (AMD EPYC, Intel Xeon).", "HSE06 single point, 4 runs (166 atoms): 470 to 863 s each on 16 vCPUs (AMD EPYC, Intel Xeon)."]}